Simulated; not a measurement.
{"formula": "CsHgAlF6", "space_group": "Imma", "property": "electric field gradients and quadrupole couplings", "method": {"name": "r²SCAN", "program": "dft", "known_error": "These runs use's own PAW data, which differ from the ground state's."}, "notes": ["The gradients are for atoms at rest. Vzz is the tensor's principal value of largest size. A coupling is the size of eQVzz/h, for the isotope's tabulated quadrupole moment Q (Stone, IAEA, INDC(NDS)-0833, 2021). A site's number counts its element's sites in the structure's order.", "Spin–orbit coupling is left out, which can move the gradients at and beside Hg. In our tests it moved some heavy elements' by next to nothing, and Bi's in Bi₂Se₃ by over half.", "We haven't compared a gradient at Hg with measurement, so the known error doesn't cover it.", "The remaining notes are on the crystal's structure and ground state.", "The gap of a halide in r²SCAN is typically 25 to 35% too narrow, by our tests.", "With spin–orbit coupling a gap in r²SCAN is usually too narrow, so it needn't be nearer the real one than the gap without."], "caution": "Some of these results are doubtful; see the notes after them.", "values": {"sites": {"Cs": {"Vzz_1e21_V_per_m2": 3.04, "asymmetry": 0.61, "isotope": "133Cs", "quadrupole_coupling_size_MHz": 0.253, "highest_NQR_line_MHz": 0.052}, "Hg": {"Vzz_1e21_V_per_m2": 17.4, "asymmetry": 0.8, "Vzz_axis": "at 89° to its shortest bond (to F)", "isotope": "201Hg", "quadrupole_coupling_size_MHz": 163, "highest_NQR_line_MHz": 89.8}, "Al": {"Vzz_1e21_V_per_m2": 1.86, "asymmetry": 0.03, "isotope": "27Al", "quadrupole_coupling_size_MHz": 6.6, "highest_NQR_line_MHz": 1.98}, "F1": {"Vzz_1e21_V_per_m2": 10.1, "asymmetry": 0.7}, "F2": {"Vzz_1e21_V_per_m2": 10.7, "asymmetry": 0.09}, "F3": {"Vzz_1e21_V_per_m2": 7.01, "asymmetry": 0.63}}}, "structure": {"cell": {"a": 7.695, "b": 7.279, "c": 10.292}, "sites": [["Cs", "4e", 0, 0.25, 0.6497], ["Hg", "4c", 0.25, 0.25, 0.25], ["Al", "4a", 0, 0, 0], ["F", "4e", 0, 0.25, 0.3553], ["F", "4e", 0, 0.25, 1.0121], ["F", "16j", 0.165, -0.0092, 0.1237]], "relaxed_in": "r²SCAN", "starting_structure": "a guess, made by putting other elements into a known structure and scaling its cell"}, "ground_state": {"method": "r²SCAN", "program": "dft", "energy_above_hull_meV_per_atom": 0, "magnetic_order": "none"}, "notes_on_the_results": {"notes": ["Where the asymmetry is near 1, Vzz's sign and axis say little.", "The remaining notes are on the crystal's structure and ground state.", "The crystal's relaxation moved far from the starting structure."]}, "run_times": {"this_property": ["r²SCAN single point with electric field gradients (18 atoms, 5×5×5 k-mesh): 21 s on 4 vCPUs (Intel Xeon)."]}}